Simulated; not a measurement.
{"subject": "Diffusion of one Zn adatom on Al(100)", "series": ["Adatoms on Al(100), in which the adatom changes", "Zn adatoms on metals' fcc (100) faces, in which the substrate's metal changes"], "substrate": "The cell has Al₈₀ and one adatom, in 11.28 × 11.28 Å at 90°, and is 23.5 Å high. It was cut from the fcc crystal (a = 3.990 Å in r²SCAN+rVV10), with close-packed rows along x, and its lowest 32 atoms are held. The clean slab was relaxed in each semilocal method, also from one random shake, which found nothing lower by over 0.02 eV. No other reconstruction was tried, whatever the real face does.", "method": {"r²SCAN+rVV10": "Plane-wave PAW in the DFT code, with a cutoff of 450 eV (the middle of a smooth one), 3 × 3 k-points centred on Γ, Gaussian smearing of 0.15 eV extrapolated to zero, and a dipole correction. Sites and saddles were run without spin, unless a test of each found a lower magnetic state. Each site and saddle is converged to 0.03 eV/Å on DFT's own forces, and each saddle's DFT curvature along its path is negative or nearly zero, unless a doubt says otherwise. Forces had an SCF tolerance of 1e-6 eV an atom, which is looser than the default. Each energy had the default, and the program's search for lower electronic states.", "PBEsol": "Converged in the same way at its own lattice constant (+0.6%), with a cutoff of 420 eV. Its points began at r²SCAN+rVV10's, and it had no search of its own for other sites or paths.", "RPBE": "Converged in the same way at its own lattice constant (+1.9%), with a cutoff of 420 eV. Its points began at r²SCAN+rVV10's, and it had no search of its own for other sites or paths.", "search": "The learned potential PET-MAD-S v1.6.0, corrected to this case's 16 r²SCAN+rVV10 points, proposed the structures. From 4 unlike places it found 1 site and traced 1 path between sites, and 2 exchanges with one surface atom, of which DFT followed the lowest if it came within about 0.6 eV of the hops. Every energy here is DFT's, but which sites a saddle joins, and the stability of each point in other directions, rest on that corrected potential.", "left_out": "The energies have no zero-point or thermal part, and no spin–orbit coupling. The cell is neutral, and the surface has no defects but those named."}, "known_errors": ["Against 87 measured barriers on flat faces, mostly of metals, r²SCAN+rVV10's median error is 26% (0.08 eV), more often too high than too low, which misses our mark of 20%. Between cases that share an adatom or a substrate and differ by over 0.1 eV, it has the right order in 169 of 186 pairs, with a mean error of 47% of the mean difference. The measurements have errors too, and those of different laboratories sometimes differ severalfold. On the 67 that all three have, the median errors are 25% in r²SCAN+rVV10, 26% in PBEsol and 19% in RPBE.", "Against 26 measured adsorption energies of metal atoms, nearly all on metals, r²SCAN+rVV10's median error is 26% (0.53 eV; always guessing the measured median gives 15%), and it binds too strongly in 21. That misses our mark of 10%.", "A harder search from other starts, begun on another potential, was made for 24 random cases of this sort. It changed none of 31 barriers by over 0.03 eV, and 2 more had a value in only one of the searches. Rearranged structures are only met by chance, and it met one over 0.1 eV below the usual search's lowest in 1 of those cases. In one its lowest site was 1.6 eV (20%) higher.", "In 15 random cases on flat metals, two more layers with a finer k-mesh and more vacuum changed barriers by a mean of 0.01 eV (2% of their mean size) and at most 0.03 eV, and adsorption energies by a mean of 0.04 eV (1% or less of their mean size) and at most 0.14 eV. In 1 case the larger cell gave no barrier. In one more the two cells' lowest sites were unlike structures, 2.8 eV apart.", "In 11 random cases on flat metals, a wider cell changed barriers by a mean of 0.01 eV (3% of their mean size) and at most 0.07 eV, and adsorption energies by a mean of 0.04 eV (1% of their mean size) and at most 0.11 eV. In one more the two cells' lowest sites were unlike structures, 1.1 eV apart."], "meanings": "An adsorption energy is from the clean slab and the free atom, and is negative where the atom binds. A barrier for hopping is the highest saddle on the lowest route that was found from the adatom's lowest site to a copy of it, less that site's energy. A structure counts as rearranged, and not as a site, if an atom of the slab has left its place, or if the adatom lies over 2 Å below where it would touch the slab from above (by covalent radii). In an exchange the adatom takes a surface atom's place, and that atom becomes the adatom. Its barrier also counts from the lowest site.", "energies_eV": {"barrier for exchange with a surface atom": {"r²SCAN+rVV10": 0.416, "PBEsol": 0.378, "RPBE": 0.351}, "adsorption energy": {"r²SCAN+rVV10": -1.445, "PBEsol": -1.432, "RPBE": -0.771}}, "agreement_between_methods": ["The barrier for hopping spans 0.239 eV among these 3 methods, or 35% of their mean size.", "The adsorption energy spans 0.674 eV among these 3 methods, or 55% of their mean size.", "Of the easiest hop and exchange, exchange is lower in r²SCAN+rVV10, PBEsol and RPBE.", "They agree on the sign of each energy that more than one of them gives."], "rates_per_second": {"about": "At 25, 100, 250 and 400 °C, for crossing one copy of that saddle from the site that its barrier counts from, by transition-state theory with no tunnelling or recrossing. Every method takes r²SCAN+rVV10's prefactors, which treat the adatom alone, on a held slab, as a quantum harmonic oscillator. The prefactors haven't been checked against measurements, and an error of 0.1 eV in a barrier changes a rate 49-fold at 25 °C and 5.6-fold at 400 °C.", "hopping, in the easiest direction": {"prefactor": "7.1e12, 7.0e12, 6.9e12, 6.9e12 (from vibrations of 3.6, 4.7 and 4.7 THz at the site, and 3.3 and 3.4 THz across the saddle)", "r²SCAN+rVV10": "5.4e-1, 2.3e2, 2.3e5, 1.1e7", "PBEsol": "7.7e0, 1.9e3, 1.0e6, 3.5e7", "RPBE": "5.9e3, 3.9e5, 4.7e7, 6.6e8", "fastest_over_slowest": "1.1e4, 1.7e3, 2.0e2, 62"}, "exchange with a surface atom": {"prefactor": "7.1e12, 7.0e12, 6.9e12, 6.9e12 (assumed to be that for hopping in the easiest direction, so these rates may be tenfold off or more)", "r²SCAN+rVV10": "6.6e5, 1.7e7, 6.8e8, 5.3e9", "PBEsol": "2.9e6, 5.5e7, 1.6e9, 1.0e10", "RPBE": "8.3e6, 1.3e8, 2.9e9, 1.6e10", "fastest_over_slowest": "13, 7.5, 4.2, 3.1"}}, "routes_in_r²SCAN+rVV10": {"barrier for hopping, in the easiest direction": "Routes of this height span the whole plane. On the corrected potential one of them has 1 move, of 2.8 Å, and advances by (0.0, -2.8) Å.", "barrier for exchange with a surface atom": "On the corrected potential the Al atom that is pushed out ends 3.8 Å from where the adatom was."}, "sites_and_saddles_in_r²SCAN+rVV10": {"lowest site": {"place": "a fourfold hollow", "nearest_neighbours_A": "4 Al at 2.49", "height_over_the_clean_slab's_outermost_atom_A": 1.22, "most_displaced_atom_of_the_slab": "Al, by 0.19 Å", "adatom's_Hirshfeld_moment_muB": 0.0, "change_in_the_work_function_eV": -0.1, "atoms_around_the_adatom_A": "Zn 0.00 0.00 0.00; Al 1.54 -1.55 -1.20; Al 1.54 1.55 -1.20; Al -1.55 1.54 -1.20; Al -1.55 -1.55 -1.20; Al 0.00 0.00 -3.17"}, "saddle of the hop": {"place": "a bridge", "nearest_neighbours_A": "2 Al at 2.50", "height_over_the_clean_slab's_outermost_atom_A": 1.85, "most_displaced_atom_of_the_slab": "Al, by 0.22 Å", "adatom's_Hirshfeld_moment_muB": 0.0, "change_in_the_work_function_eV": -0.17, "adatom's_rough_share_of_the_motion_along_the_path": 0.86, "atoms_around_the_adatom_A": "Zn 0.00 0.00 0.00; Al 1.63 0.00 -1.90; Al -1.63 0.00 -1.90; Al -1.41 -2.83 -1.84; Al 1.41 -2.83 -1.84; Al 1.41 2.83 -1.84; Al -1.41 2.83 -1.84; Al 0.00 -1.41 -3.85; Al 0.00 1.41 -3.85"}, "saddle of the exchange": {"energy_over_the_lowest_site_eV": 0.416, "nearest_neighbours_A": "1 Al at 2.48, 2 Al at 2.51, 1 Al at 2.66", "height_over_the_clean_slab's_outermost_atom_A": 0.29, "most_displaced_atom_of_the_slab": "Al, by 1.87 Å, with its neighbours 1 Zn at 2.48, 2 Al at 2.55, 1 Al at 2.70 Å", "adatom's_Hirshfeld_moment_muB": 0.0, "change_in_the_work_function_eV": -0.1, "adatom's_rough_share_of_the_motion_along_the_path": 0.68, "atoms_around_the_adatom_A": "Zn 0.00 0.00 0.00; Al -1.67 -1.67 0.76; Al 2.40 -0.67 -0.29; Al -0.67 2.40 -0.29; Al 0.84 0.85 -2.38; Al 2.19 2.19 -0.29; Al 0.86 -1.99 -2.29; Al -1.99 0.86 -2.29; Al -1.97 -1.97 -2.21; Al -3.61 -0.41 -0.31; Al -0.42 -3.61 -0.31; Al 2.32 -3.46 -0.30; Al -3.46 2.32 -0.30"}, "end of the exchange": {"nearest_neighbours_A": "1 Al at 2.52, 1 Al at 2.66, 1 Al at 2.67, 1 Al at 2.68, 1 Al at 2.79, 1 Al at 2.80, 1 Al at 2.83", "height_over_the_clean_slab's_outermost_atom_A": -0.13, "most_displaced_atom_of_the_slab": "Al, by 2.27 Å, with its neighbours 1 Zn at 2.52, 2 Al at 2.59, 1 Al at 2.64 Å", "place": "in the place of the atom that it pushed out", "adatom's_Hirshfeld_moment_muB": 0.0, "change_in_the_work_function_eV": -0.11, "atoms_around_the_adatom_A": "Zn 0.00 0.00 0.00; Al -1.46 -1.46 1.45; Al 1.28 1.28 -1.95; Al -0.15 2.67 0.11; Al 2.67 -0.15 0.11; Al -1.58 1.28 -1.91; Al 1.28 -1.58 -1.91; Al -1.57 -1.57 -1.76; Al -3.16 -0.01 0.15; Al -0.01 -3.16 0.15; Al 2.68 2.68 0.12; Al -0.16 -0.16 -3.90; Al -2.97 2.71 0.12; Al 2.72 -2.98 0.12"}}, "clean_surface": {"work_function_eV": {"r²SCAN+rVV10": 4.42, "PBEsol": 4.35, "RPBE": 4.24}}, "free_atom": {"moment_muB": {"r²SCAN+rVV10": 0.0, "PBEsol": 0.0, "RPBE": 0.0}}, "run_times": ["r²SCAN+rVV10 relaxation of a bulk metal in the DFT code (1 atoms): 7 s on 8 vCPUs (AMD EPYC).", "r²SCAN+rVV10 relaxation of a clean slab (80 atoms): 103 s on 16 vCPUs (AMD EPYC).", "search for sites and paths on the learned potential PET-MAD-S v1.6.0 (81 atoms): 215 s on 8 vCPUs (AMD EPYC).", "r²SCAN+rVV10 single points that steer the search in the DFT code, 2 runs (81 atoms): 13 to 25 s each on one H100.", "search for sites and paths on the learned potential PET-MAD-S v1.6.0, corrected to the DFT points so far, 2 runs (81 atoms): 304 to 305 s each on 8 vCPUs (AMD EPYC).", "r²SCAN+rVV10 points that settle a minimum, and its search for lower states, in the DFT code, 2 runs (81 atoms): 29 to 32 s each on one H100.", "r²SCAN+rVV10 points that settle a saddle, and its search for lower states, in the DFT code, 2 runs (81 atoms): 23 to 41 s each on one H100.", "r²SCAN+rVV10 single point of a clean slab, with the search for lower states, in the DFT code (80 atoms): 111 s on 16 vCPUs (AMD EPYC).", "r²SCAN+rVV10 states of a free atom in the DFT code (1 atoms): 23 s on 8 vCPUs (AMD EPYC).", "r²SCAN+rVV10 single points for the adatom's vibrations in the DFT code, 2 runs (81 atoms): 15 to 17 s each on one H100.", "PBEsol relaxation of a bulk metal in the DFT code (1 atoms): 5 s on 8 vCPUs (AMD EPYC).", "PBEsol relaxation of a clean slab, 2 runs (80 atoms): 9 to 56 s each on 16 vCPUs (AMD EPYC).", "PBEsol single point of a clean slab, with the search for lower states, in the DFT code (80 atoms): 77 s on 16 vCPUs (AMD EPYC).", "PBEsol states of a free atom in the DFT code (1 atoms): 11 s on 8 vCPUs (AMD EPYC).", "PBEsol points that settle a minimum, and its search for lower states, in the DFT code (81 atoms): 24 s on one H100.", "PBEsol points that settle a saddle, and its search for lower states, in the DFT code, 2 runs (81 atoms): 25 to 40 s each on one H100.", "RPBE relaxation of a bulk metal in the DFT code (1 atoms): 6 s on 8 vCPUs (AMD EPYC).", "RPBE relaxation of a clean slab, 2 runs (80 atoms): 12 to 65 s each on 16 vCPUs (AMD EPYC).", "RPBE single point of a clean slab, with the search for lower states, in the DFT code (80 atoms): 87 s on 16 vCPUs (AMD EPYC).", "RPBE states of a free atom in the DFT code (1 atoms): 7 s on 8 vCPUs (AMD EPYC).", "RPBE points that settle a minimum, and its search for lower states, in the DFT code (81 atoms): 25 s on one H100.", "RPBE points that settle a saddle, and its search for lower states, in the DFT code, 2 runs (81 atoms): 28 to 40 s each on one H100."]}